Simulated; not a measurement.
{"formula": "Ti3AsN2", "space_group": "P6_3/mmc", "property": "plasma frequency and Fermi velocity", "method": {"name": "r²SCAN", "program": "The DFT code and BoltzTraP2 26.3.1", "known_error": "In our tests on 28 metals, its plasma frequencies missed the measured ones by 13% in the median and were mostly too high, most of all in the magnets Fe and FeSn, at 1.7 and 2.6 times the measured."}, "notes": ["BoltzTraP2 interpolated the bands from 340 irreducible k-points. The sums over the Fermi surface are at 300 K, without spin–orbit coupling. The plasma frequency is Drude's, unscreened. All electrons are taken to have one mean free path λ, which isn't calculated. Correlations that make electrons heavier are left out."], "structure": {"cell": {"a": 3.123, "c": 16.569}, "sites": [["Ti", "2a", 0, 0, 0], ["Ti", "4f", "1/3", "2/3", 0.137], ["As", "2b", 0, 0, 0.25], ["N", "4f", "1/3", "2/3", 0.5731]], "relaxed_in": "r²SCAN", "starting_structure": "a calculated one from the Open Quantum Materials Database"}, "values": {"plasma_frequency_eV": 4.5, "rms_fermi_velocity_1e5_m_per_s": 3.92, "resistivity_times_mean_free_path_1e-16_ohm_m2": 10.4, "lowest_plasma_frequency_eV": 4.16, "highest_plasma_frequency_eV": 5.12, "resistivity_times_mean_free_path_along_best_axis_1e-16_ohm_m2": 8.89, "resistivity_times_mean_free_path_along_worst_axis_1e-16_ohm_m2": 11.3}, "ground_state": {"method": "r²SCAN", "program": "dft", "energy_above_hull_meV_per_atom": 99, "magnetic_order": "none"}, "notes_on_the_results": {"notes": ["The plasma frequency is 4.16 eV in the ab plane and 5.12 along c, with a root mean square of 4.50. On their own k-mesh, these sums have 0.59 states per eV and atom at the Fermi level.", "The resistivity times λ is 11.3 × 10⁻¹⁶ Ω m² in the ab plane and 8.89 along c, with a harmonic mean of 10.4."]}, "run_times": {"this_property": ["r²SCAN single point with band energies (12 atoms, 507 k-points, bands at 54 k-points): 11 s on 4 vCPUs (AMD EPYC).", "r²SCAN single point with band energies, 4 runs (12 atoms, 507 k-points): from 6 s (bands at 144 k-points) to 14 s (bands at 320 k-points) on 16 vCPUs (AMD EPYC), summing to 46 s.", "BoltzTraP2, band interpolation and Boltzmann transport, 3 runs (12 atoms): from 4 s (6 bands, 54 irreducible k-points) to 5 s (7 bands, 340 irreducible k-points) on 4 vCPUs (Intel Xeon), summing to 13 s.", "Together these used 14 vCPU-minutes."]}}